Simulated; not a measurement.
{"formula": "TlBiTe2", "space_group": "R-3m", "property": "relaxed structure and ground state", "method": {"name": "r²SCAN+rVV10", "program": "dft", "spin_orbit_shift_from": {"band gap": "r²SCAN+rVV10+SOC", "formation energy": "r²SCAN+rVV10+SOC"}, "in_general": "The crystal is relaxed with density functional theory in a plane-wave PAW code, using r²SCAN+rVV10, with spin. That is r²SCAN, a meta-GGA functional, with the nonlocal rVV10 term for dispersion forces. DFT starts from a learned potential's guess (PET-MAD or PET-OMat) where that lies near the starting structure, and from the starting structure too where the guess goes far. A few collinear magnetic orders are tried wherever a moment survives, and the relaxation keeps the starting symmetry unless such an order lowers it. All this is at 0 K, for perfectly ordered crystals, without zero-point energy, spin–orbit coupling or a Hubbard U."}, "values": {"volume_Å3_per_atom": 34.69, "density_g_per_cm3": 8.0, "formation_energy_eV_per_atom": -0.345, "cohesive_energy_eV_per_atom": 2.82, "band_gap_eV": 0.55, "least_direct_gap_eV": 0.55, "formation_energy_with_spin_orbit_eV_per_atom": -0.262, "band_gap_with_spin_orbit_eV": 0.0, "magnetic_order": "none"}, "structure": {"cell": {"a": 4.522, "c": 23.504}, "sites": [["Tl", "3a", 0, 0, 0], ["Bi", "3b", 0, 0, 0.5], ["Te", "6c", 0, 0, 0.242]], "relaxed_in": "r²SCAN+rVV10", "starting_structure": "a calculated one from the Materials Project", "before_relaxation": {"space_group": "R-3m", "cell": {"a": 4.553, "c": 23.891}, "sites": [["Tl", "3a", 0, 0, 0], ["Bi", "3b", 0, 0, 0.5], ["Te", "6c", 0, 0, 0.2407]]}}, "measured": ["Measured at an unlisted temperature: a = 4.527 Å and c = 23.118 Å (Hockings and White, Acta Crystallographica 14, 328, 1961; COD 2310403). The relaxed volume is 1.4% larger. Only the cell is compared, since that entry's coordinates are uncertain."], "notes_on_the_results": {"notes": ["Relaxed TlBiTe₂: space group R-3m, 4 atoms in the primitive cell, 34.69 Å³ per atom, 8.00 g/cm³", "Neighbours: Tl has 6 Te at 3.38 Å [TlTe₆ octahedron, angles 84 to 96°]. Bi has 6 Te at 3.15 Å [BiTe₆ octahedron]. Te has 3 Bi at 3.15 Å and 3 Tl at 3.38 Å.", "Formation energy: −0.345 eV per atom, from hcp Tl (space group P6_3/mmc), rhombohedral Bi (space group R-3m) and trigonal Te (space group P3_121).", "Magnetism: no moments survive from a start with parallel spins.", "Band gap (r²SCAN+rVV10): 0.55 eV, direct, at Γ.", "Band gap in r²SCAN+rVV10, with spin–orbit coupling: none, or at most 0.05 eV. Without it the gap is 0.55 eV.", "In r²SCAN+rVV10 the coupling raises the formation energy by 0.083 eV per atom, to −0.262."]}, "run_times": {"this_calculation": ["r²SCAN+rVV10 single point, 2 runs (4 atoms): 5 s (64 k-points, spin-polarised) and 6 s (108 k-points) on 4 vCPUs.", "r²SCAN+rVV10 relaxation, 2 runs (4 atoms): 8 s (196 k-points, 6 steps) and 8 s (256 k-points, 3 steps) on 4 vCPUs (AMD EPYC 9R45).", "r²SCAN+rVV10 single point with band energies, 3 runs (4 atoms, 196 k-points): from 9 s (bands at 98 k-points) to 15 s (bands at 11 k-points) on 4 vCPUs, summing to 38 s.", "r²SCAN+rVV10+SOC single point with band energies, 2 runs (4 atoms, 108 k-points): 11 s (bands at 8 k-points) and 19 s (with a search for the band edges over many further k-points) on 4 vCPUs (Intel Xeon 6975P-C).", "Together these used 6.3 vCPU-minutes."]}}